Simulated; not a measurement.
{"formula": "BiMnFeCmO6", "space_group": "P2_1", "property": "electric field gradients and quadrupole couplings", "method": {"name": "r²SCAN+U (U = 1.7 eV on Mn and 2.5 eV on Fe)", "program": "dft", "known_error": "In our tests on 74 crystals, none a known magnet or with a U, 83 quadrupole couplings lay typically 10% from the measured ones, but small ones can be far off, and in four salts with nearly degenerate d orbitals Fe's Mössbauer splittings were mostly 1.6 to 3 times too large."}, "notes": ["The gradients are for atoms at rest. Vzz is the tensor's principal value of largest size. A coupling is the size of eQVzz/h, for the isotope's tabulated quadrupole moment Q (Stone, IAEA, INDC(NDS)-0833, 2021, and for Bi arXiv:2503.19488). A site's number counts its element's sites in the structure's order. The gradients are calculated with harder PAW data than usual, which can change the gradients at elements other than Bi by about a tenth.", "Spin–orbit coupling is left out, which can move the gradients at and beside Bi and Cm. In our tests it moved some heavy elements' by next to nothing, and Bi's in Bi₂Se₃ by over half.", "The gradients are those of the magnetic state, whose order, uneven filling of the orbitals or slight distortion can give a site a gradient or an asymmetry that the structure's symmetry forbids. Where it makes a site's atoms differ, the largest is given. An NQR line leaves out the hyperfine field of that order, which would split it.", "The remaining notes are on the crystal's structure and ground state.", "Nearly all the compounds of Cm from which the hull is built are copies of like elements' compounds, so a missing competing phase is likelier than usual.", "In our tests on oxides, the gap in r²SCAN with a U missed measured ones by 0.5 eV on average, and was about as often too wide as too narrow.", "r²SCAN+U can choose the wrong magnetic order, or give one to a crystal that really has none."], "caution": "Some of these results are doubtful; see the notes after them.", "structure": {"cell": {"a": 5.345, "b": 5.657, "c": 7.792, "beta": 89.55}, "sites": [["Bi", "2a", 0.2395, 0, -0.0045], ["Mn", "2a", 0.2513, 0.4509, 0.2534], ["Fe", "2a", 0.2497, 0.4512, 0.7507], ["Cm", "2a", 0.2659, 0.8919, 0.4988], ["O", "2a", 0.0479, 0.7655, 0.7868], ["O", "2a", 0.0678, 0.7375, 0.2045], ["O", "2a", 0.1596, 0.4807, 0.4888], ["O", "2a", 0.3464, 0.4193, 0.0141], ["O", "2a", 0.442, 0.1717, 0.3048], ["O", "2a", 0.4571, 0.1443, 0.7049]], "relaxed_in": "r²SCAN+U (U = 1.7 eV on Mn and 2.5 eV on Fe)", "starting_structure": "a guess, made by putting other elements into another crystal's structure, with its cell estimated from like compounds, by learned potentials and a fit to DFT's volumes"}, "values": {"sites": {"Bi": {"Vzz_1e21_V_per_m2": -13.7, "asymmetry": 0.72, "Vzz_axis": "at 34° to its shortest bond (to O)", "isotope": "209Bi", "quadrupole_coupling_size_MHz": 140, "highest_NQR_line_MHz": 22.3}, "Mn": {"Vzz_1e21_V_per_m2": 0.81, "asymmetry": 0.48, "isotope": "55Mn", "quadrupole_coupling_size_MHz": 6.48, "highest_NQR_line_MHz": 1.87}, "Fe": {"Vzz_1e21_V_per_m2": 19.3, "asymmetry": 0.29}, "Cm": {"Vzz_1e21_V_per_m2": null}, "O1": {"Vzz_1e21_V_per_m2": 5.12, "asymmetry": 0.55, "isotope": "17O", "quadrupole_coupling_size_MHz": 3.17, "highest_NQR_line_MHz": 0.903}, "O2": {"Vzz_1e21_V_per_m2": 5.76, "asymmetry": 0.19, "isotope": "17O", "quadrupole_coupling_size_MHz": 3.57, "highest_NQR_line_MHz": 1.06}, "O3": {"Vzz_1e21_V_per_m2": 6.95, "asymmetry": 0.12, "isotope": "17O", "quadrupole_coupling_size_MHz": 4.3, "highest_NQR_line_MHz": 1.29}, "O4": {"Vzz_1e21_V_per_m2": -4.38, "asymmetry": 0.9, "isotope": "17O", "quadrupole_coupling_size_MHz": 2.71, "highest_NQR_line_MHz": 0.729}, "O5": {"Vzz_1e21_V_per_m2": 6.81, "asymmetry": 0.4, "isotope": "17O", "quadrupole_coupling_size_MHz": 4.21, "highest_NQR_line_MHz": 1.23}, "O6": {"Vzz_1e21_V_per_m2": 6.53, "asymmetry": 0.48, "isotope": "17O", "quadrupole_coupling_size_MHz": 4.04, "highest_NQR_line_MHz": 1.16}}}, "ground_state": {"method": "r²SCAN+U", "program": "dft", "energy_above_hull_meV_per_atom": 69, "magnetic_order": "ferrimagnetic"}, "notes_on_the_results": {"notes": ["In 10²¹ V/m², Vzz comes out as −23.3 (asymmetry 0.42) at Cm. That isn't given as a value, since the f shell may be partly filled, and this calculation can't be relied on for which of its orbitals are filled.", "By Löwdin's projections, Bi's p orbital along the axis of Vzz holds 0.55 electrons, and the two across it 0.53 each on average. These counts move charge from anions to cations, so they compare only between sites with like neighbours, and to about 0.03 electron. In our tests an imbalance of under 0.2 electron followed the gradient poorly.", "Where the asymmetry is near 1, Vzz's sign and axis say little.", "The remaining notes are on the crystal's structure and ground state.", "The electrons with a U may settle in several states, and this is the lowest that a search found in this cell."]}, "run_times": {"this_property": ["r²SCAN+U single point with electric field gradients (20 atoms, 192 k-points, spin-polarised, 800 eV cutoff): 2.1 min on 16 vCPUs (AMD EPYC).", "r²SCAN+U single point (20 atoms, 192 k-points, spin-polarised): 2.6 min on 16 vCPUs (Intel Xeon).", "Together these used 77 vCPU-minutes."]}}